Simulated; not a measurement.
{"formula": "CsMnP", "space_group": "P4/nmm", "property": "altermagnetism and spin splitting", "method": {"name": "r²SCAN+rVV10", "program": "our DFT code", "known_error": "Its classing of a given order agreed with a second analysis for all 137 antiferromagnets in our tests, so it is as sure as the calculated order and structure."}, "notes": ["In the calculated order, spins are opposed in all of the Mn–Mn pairs at 2.99 Å and in none at 4.22 Å. The real crystal's pattern can be another.", "The remaining notes are on the crystal's structure and ground state.", "Without a U, the gap in r²SCAN+rVV10 of a compound with moments on an open d shell can be several times too narrow.", "r²SCAN+rVV10 can choose the wrong magnetic order, or give one to a crystal that really has none."], "caution": "The crystal's structure or ground state is in some doubt; see the notes after the results.", "structure": {"origin_choice": 2, "cell": {"a": 4.223, "c": 8.854}, "sites": [["Cs", "2c", 0.25, 0.25, 0.3483], ["Mn", "2a", 0.75, 0.25, 0], ["P", "2c", 0.25, 0.25, 0.8519]], "relaxed_in": "r²SCAN+rVV10", "starting_structure": "a calculated one from the Materials Project"}, "values": {"is_altermagnet": false, "largest_spin_moment_within_a_sphere_μB": 3.88}, "measured": ["Measured: ordered moment 3.55 μB (for Mn, at 5 K, by neutron diffraction, on a powder).", "Measured: ordered moment 3.55 μB (powder, for Mn, 5 K, neutron diffraction)."], "ground_state": {"method": "r²SCAN+rVV10", "program": "our DFT code", "energy_above_hull_meV_per_atom": 0, "magnetic_order": "antiferromagnetic"}, "repeats": [{"of": "an analysis of altermagnetism", "report": ["VASP calculated it again in r²SCAN+rVV10, from its magnetic order and with no atom moved. The largest moment in an atom's sphere is 3.88 μB, where it was 3.88.", "Spin symmetry: it isn't an altermagnet, since a translation takes one spin's atoms to the other's, which makes the two spins' bands the same at every k-point. None of the orders that the ground state searched is one.", "VASP made no search of its own for magnetic orders."], "run_times": {"this_calculation": ["VASP, r²SCAN+rVV10 single point, 2 runs (24 atoms, spin-polarised): 8.5 min (25 k-points, light settings) and 18 min (49 k-points) on 16 vCPUs (AMD EPYC)."]}}], "notes_on_the_results": {"notes": ["It isn't an altermagnet, since a translation takes one spin's atoms to the other's, which makes the two spins' bands the same at every k-point. None of the orders that were searched is one.", "The remaining notes are on the crystal's structure and ground state.", "The crystal's relaxation moved far from the starting structure."]}}